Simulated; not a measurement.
{"material": "amorphous Sn₆₁Zn₂₄Ga₁₅ oxide", "family": "amorphous oxide semiconductors", "design": {"base": "Sn", "second": "Ga", "second_percent": 15, "third": "Zn", "third_percent": 24, "fourth": null, "fourth_percent": 0}, "nominal_atomic_percent": {"Ga": 5.59, "O": 62.76, "Sn": 22.72, "Zn": 8.94}, "method": "One cell of this glass, which learned potentials quenched from the melt and DFT then relaxed. One cell's values scatter about the glass's. Springs kept the hot anions from pairing. So fast a quench leaves more disorder than a real glass has, and the composition may really crystallise or unmix. VASP then calculated the cells in r²SCAN+rVV10 at one k-point, without spin. A cell counts as relaxed if no force is over 0.15 eV/Å. A learned potential proposes how the ions follow a strain or a field, and directions in which it slides are pinned. That can leave one cell's modulus a fifth too high. The moduli are Voigt's averages, an upper bound. Neighbours are counted within 1.32 times the cation's usual distance to its three nearest anions, and their means are over the cations. The mean bond length averages each kind of bond's median. The formation energy is from the elements' crystals and molecules, whose runs had their own cutoff and k-meshes, with no correction. The electrons' responses are plain r²SCAN's. ε∞ is from our DFT code, by perturbation theory on a 3×3×3 mesh, with the cells as VASP had relaxed them. The ions' part of κ is VASP's, with Born charges from a finite field at one k-point. The spectrum is VASP's, of independent electrons on a 3×3×3 mesh, with the empty bands raised by HSE06's shift. Tauc's line is fitted where α is 30,000 to 200,000 per cm, and no gap is given where it ends well below the cells' lowest transitions. The index is at 633 nm, from our DFT code's ε∞, with that spectrum's dispersion.", "check_against_measurements": {"summary": "Against measurements on dense films and bulk glasses of oxides and oxynitrides, this method's mean error, and its root-mean-square error in a change, were: density 1% low and 5% (45 cases); Young's modulus 18% low and 21% (29 cases); index 1% high and 3% (34 cases); dielectric constant κ 3% low and 37% (76 cases); Tauc gap 13% low and 23% (31 cases, and 1 with no value). Over amorphous materials of all sorts, they were 1% high and 2% for 50 bond lengths, and 1% high and 13% for 53 coordination numbers. No formation energy or thermal conductivity was compared. Those cases had ε∞ from VASP's finite field at one k-point, so the index and κ with our DFT code's ε∞ haven't been compared with measurements.", "properties": {"density": {"bar": "met", "least_change_taken_as_resolved": "12%"}, "Young's modulus": {"bar": "missed, with an error in a change of 21% (23% among films), against a bar of 11% and 64% for predicting no change", "least_change_taken_as_resolved": "26%"}, "refractive index": {"bar": "missed, with an error in a change of 4.1% among films, against a bar of 3.5% and 19% for predicting no change", "least_change_taken_as_resolved": "7%"}, "dielectric constant κ": {"bar": "missed, with an error in a change of 37% (45% among films), against a bar of 15% and 90% for predicting no change", "least_change_taken_as_resolved": "57%"}, "mean bond length": {"bar": "missed, with an error in a change of 2.7% among films, against a bar of 2% and 22% for predicting no change", "least_change_taken_as_resolved": "4%"}, "mean coordination number": {"bar": "missed, with an error in a change of 13% (15% among films), against a bar of 10% and 69% for predicting no change", "least_change_taken_as_resolved": "17%"}}}, "atoms_in_the_cell": {"Ga": 6, "O": 64, "Sn": 23, "Zn": 9}, "density_g_per_cm3": 6.364, "youngs_modulus_gpa": 114.888, "mean_coordination": 5.368, "mean_bond_length_angstrom": 2.032, "formation_energy_ev_per_atom": -1.768, "static_dielectric_constant": 16.618, "refractive_index": 2.12, "bulk_modulus_gpa": 98.539, "shear_modulus_gpa": 43.995, "electronic_dielectric_constant": 4.275, "hse06_gap_between_levels_at_gamma_ev": 2.441, "failures": [], "structure_from_the_learned_potential": {"cubic_cell_side_angstrom": 10.764, "positions_angstrom": {"Ga": [[2.435, 8.94, 8.366], [9.314, 7.499, 4.071], [4.806, 2.04, 8.352], [3.191, 3.522, 10.163], [1.33, 6.704, 3.049], [9.248, 4.219, 8.472]], "O": [[5.15, 7.545, 2.383], [1.229, 0.162, 4.476], [8.389, 5.779, 3.218], [4.682, 7.816, 4.897], [4.115, 9.897, 0.834], [6.851, 5.925, 5.374], [0.646, 4.9, 3.004], [8.809, 0.635, 6.594], [0.02, 5.031, 0.493], [9.297, 10.375, 1.82], [8.425, 5.514, 9.931], [1.617, 2.514, 10.554], [6.202, 9.229, 6.738], [1.801, 1.922, 2.692], [2.357, 7.564, 9.723], [2.943, 4.288, 1.159], [10.604, 5.456, 8.328], [3.776, 10.34, 3.738], [10.338, 7.788, 10.152], [9.944, 0.958, 9.831], [7.149, 3.185, 4.516], [8.287, 2.969, 9.47], [10.426, 2.665, 7.751], [10.437, 7.492, 2.611], [6.13, 5.929, 8.77], [3.032, 9.227, 6.489], [9.832, 6.174, 5.283], [6.523, 0.201, 4.77], [1.783, 2.604, 5.48], [2.588, 5.079, 9.276], [3.046, 5.682, 3.801], [1.957, 10.48, 9.278], [4.683, 2.454, 4.025], [9.957, 8.919, 5.414], [9.536, 0.795, 4.122], [7.953, 9.905, 8.47], [7.434, 1.602, 2.268], [4.962, 3.473, 6.742], [0.964, 8.186, 7.446], [8.011, 4.326, 7.05], [2.512, 7.292, 1.756], [6.477, 1.519, 7.556], [6.601, 8.337, 10.008], [1.102, 9.932, 1.609], [1.634, 7.793, 4.616], [7.66, 3.904, 1.137], [4.95, 2.244, 1.281], [5.624, 5.012, 2.782], [8.261, 7.431, 0.947], [10.002, 3.402, 5.015], [4.216, 6.121, 7.12], [8.606, 7.586, 7.54], [2.873, 2.397, 8.325], [4.932, 5.937, 0.18], [6.49, 9.929, 1.949], [4.963, 3.403, 9.607], [4.227, 0.874, 6.088], [1.826, 5.329, 6.247], [7.295, 0.817, 10.422], [4.28, 8.494, 8.659], [10.223, 2.349, 1.715], [4.908, 0.436, 9.415], [0.728, 0.35, 7.024], [7.8, 8.649, 4.271]], "Sn": [[8.923, 5.571, 1.288], [4.152, 6.532, 9.203], [10.485, 1.646, 5.828], [6.059, 5.158, 6.994], [8.251, 9.333, 6.44], [0.98, 1.433, 8.841], [4.747, 9.744, 5.402], [5.927, 1.981, 5.614], [8.473, 4.678, 5.017], [0.189, 0.573, 2.672], [3.997, 5.862, 1.974], [8.332, 1.146, 8.514], [5.903, 9.634, 8.688], [0.895, 6.229, 9.814], [8.388, 7.513, 9.545], [1.13, 3.539, 1.583], [1.106, 9.405, 5.814], [2.966, 1.395, 4.326], [6.118, 3.135, 2.655], [7.855, 10.586, 3.265], [3.11, 6.722, 5.528], [8.63, 1.991, 0.591], [5.572, 0.487, 0.732]], "Zn": [[6.441, 4.59, 10.285], [10.278, 8.782, 1.111], [3.655, 8.874, 2.439], [2.694, 3.78, 6.974], [0.949, 4.374, 4.826], [10.442, 6.831, 6.958], [6.133, 6.846, 3.885], [2.381, 10.243, 0.304], [6.45, 8.142, 1.172]]}}, "structure_relaxed_by_dft": {"cubic_cell_side_angstrom": 10.75, "positions_angstrom": {"Ga": [[2.439, 8.936, 8.349], [9.296, 7.484, 4.056], [4.79, 2.042, 8.323], [3.211, 3.523, 10.164], [1.324, 6.684, 3.041], [9.239, 4.207, 8.467]], "O": [[5.133, 7.543, 2.389], [1.236, 0.156, 4.464], [8.353, 5.779, 3.222], [4.687, 7.801, 4.906], [4.106, 9.865, 0.82], [6.838, 5.923, 5.379], [0.632, 4.877, 2.998], [8.798, 0.635, 6.59], [0.03, 5.023, 0.497], [9.282, 10.362, 1.81], [8.418, 5.493, 9.922], [1.62, 2.514, 10.547], [6.206, 9.223, 6.726], [1.806, 1.916, 2.688], [2.36, 7.575, 9.727], [2.943, 4.294, 1.167], [10.603, 5.441, 8.333], [3.773, 10.334, 3.73], [10.313, 7.775, 10.128], [9.939, 0.951, 9.824], [7.141, 3.181, 4.509], [8.267, 2.96, 9.468], [10.417, 2.67, 7.748], [10.407, 7.451, 2.579], [6.148, 5.963, 8.75], [3.028, 9.215, 6.467], [9.828, 6.157, 5.269], [6.511, 0.199, 4.762], [1.778, 2.613, 5.479], [2.594, 5.083, 9.266], [3.034, 5.676, 3.806], [1.956, 10.476, 9.259], [4.68, 2.437, 4.013], [9.936, 8.915, 5.384], [9.528, 0.787, 4.118], [7.96, 9.882, 8.471], [7.426, 1.6, 2.277], [4.949, 3.467, 6.723], [0.958, 8.176, 7.434], [7.994, 4.309, 7.044], [2.501, 7.273, 1.737], [6.48, 1.516, 7.547], [6.578, 8.333, 9.992], [1.103, 9.894, 1.627], [1.628, 7.799, 4.596], [7.67, 3.897, 1.157], [4.934, 2.242, 1.266], [5.616, 5.002, 2.79], [8.237, 7.419, 0.94], [9.979, 3.4, 5.01], [4.193, 6.09, 7.118], [8.606, 7.564, 7.517], [2.863, 2.402, 8.312], [4.932, 5.926, 0.181], [6.471, 9.915, 1.951], [4.982, 3.416, 9.577], [4.224, 0.871, 6.096], [1.794, 5.36, 6.25], [7.281, 0.808, 10.417], [4.286, 8.482, 8.619], [10.218, 2.334, 1.704], [4.89, 0.44, 9.396], [0.724, 0.353, 7.015], [7.765, 8.616, 4.252]], "Sn": [[8.928, 5.572, 1.302], [4.159, 6.535, 9.195], [10.467, 1.652, 5.824], [6.047, 5.148, 6.992], [8.251, 9.313, 6.442], [0.982, 1.439, 8.836], [4.747, 9.733, 5.388], [5.929, 1.977, 5.607], [8.453, 4.676, 5.015], [0.192, 0.566, 2.666], [4.001, 5.861, 1.983], [8.325, 1.138, 8.514], [5.899, 9.635, 8.671], [0.905, 6.229, 9.814], [8.358, 7.486, 9.519], [1.137, 3.523, 1.582], [1.096, 9.399, 5.806], [2.96, 1.398, 4.332], [6.107, 3.13, 2.646], [7.843, 10.566, 3.259], [3.1, 6.733, 5.527], [8.608, 1.99, 0.599], [5.549, 0.476, 0.726]], "Zn": [[6.459, 4.586, 10.265], [10.249, 8.77, 1.092], [3.627, 8.866, 2.434], [2.677, 3.819, 6.99], [0.94, 4.376, 4.828], [10.464, 6.786, 6.94], [6.167, 6.876, 3.878], [2.361, 10.191, 0.295], [6.426, 8.124, 1.164]]}}, "run_times": ["r²SCAN response to a field in our DFT code, 4 runs (97 to 102 atoms): 28 to 38 s each on one H100."]}